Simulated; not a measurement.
{"formula": "GeV4Te4S4", "space_group": "F-43m", "property": "Bader charges", "method": {"name": "r²SCAN, with Bader's analysis of the density", "program": "our DFT code", "known_error": "In our tests on over 100 crystals, our DFT code's and VASP's mean charges of an element differed by 0.01 e in the median, and by about 0.3 e at most, in perchlorates, where our DFT code's match a calculation with all the electrons."}, "notes": ["A Bader charge is not an oxidation state: in a salt it's usually smaller, and in an alloy it also counts how the atoms share the space.", "Our own script averages the atoms' charges, and gives any maximum of the density on a bond between two like atoms of a non-metal or metalloid to those atoms.", "The values leave out spin–orbit coupling.", "The remaining notes are on the crystal's structure and ground state.", "r²SCAN can choose the wrong magnetic order, or give one to a crystal that really has none."], "caution": "The crystal's structure or ground state is in some doubt; see the notes after the results.", "structure": {"cell": {"a": 10.773}, "sites": [["Ge", "4a", 0, 0, 0], ["V", "16e", 0.402, 0.402, 0.402], ["Te", "16e", 0.1372, 0.1372, 0.1372], ["S", "16e", 0.6158, 0.6158, 0.6158]], "relaxed_in": "r²SCAN", "starting_structure": "a calculated one, made by putting other elements into a structure from the Materials Project or the Crystallography Open Database and relaxing it with the learned potential PET-OMat"}, "values": {"mean_charges_e": {"Ge": 0.41, "V": 1.36, "Te": -0.49, "S": -0.98}, "mean_basin_volumes_Å3": {"Ge": 20.6, "V": 10.5, "Te": 33.5, "S": 29.0}}, "ground_state": {"method": "r²SCAN", "program": "our DFT code", "energy_above_hull_meV_per_atom": 68, "magnetic_order": "antiferromagnetic"}, "notes_on_the_results": {"notes": ["The remaining notes are on the crystal's structure and ground state.", "In its magnetic order, a distortion strains the crystal by up to 1.1% and shifts atoms by up to 0.02 Å, which is averaged out in the structure that is given.", "The ground state's band edges weren't searched for again with spin–orbit coupling, so its gap with that may be too wide.", "Calculated moments can open a gap as narrow as this crystal's in one that is really a metal, as r²SCAN's do in TaSe₂, though a real gap may also be wider."]}, "run_times": {"this_property": ["Our DFT code, r²SCAN single point with Bader charges (26 atoms, 64 k-points, spin-polarised): 51 s on 16 vCPUs (AMD EPYC)."]}}